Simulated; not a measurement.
{"formula": "TaMnGe", "space_group": "Pnma", "property": "magnetocrystalline anisotropy and orbital moments", "method": {"name": "r²SCAN with spin–orbit coupling, in the projected form, by second variation, summed by tetrahedra, without the spins' canting", "program": "dft", "known_error": "On 20 ferromagnetic metals in our tests, given their measured structures and orders, it had the measured easy direction for 16 and the anisotropy constant within a factor of two for 10, but another order can reverse its sign. r²SCAN has no unique form for spins that can tilt. On 60 random magnets with small cells, in the DFT code but with smearing, older PAW data and coarser k-meshes, the spin–orbit part in its multicollinear form, which we trust less, differed from the projected form's by a median of 21%, and had the other sign for 6."}, "notes": ["The anisotropy field is 2K/M, the magnetic hardness is √(K/μ₀M²), and the bound on the energy product is for a coercivity as large as that field.", "With so heavy an element, second variation can be a third off a self-consistent result.", "The anisotropy is for 0 K, and includes the dipolar energy. We haven't tested the orbital moments against measurements.", "The remaining notes are on the crystal's structure and ground state.", "r²SCAN can give a metal moments that are too large, or that the real one lacks, and can choose the wrong order."], "structure": {"cell": {"a": 6.414, "b": 3.598, "c": 7.644}, "sites": [["Ta", "4c", 0.0409, 0.25, 0.1734], ["Mn", "4c", 0.1365, 0.25, 0.5621], ["Ge", "4c", 0.258, 0.25, 0.8691]], "relaxed_in": "r²SCAN", "starting_structure": "a calculated one from the Open Quantum Materials Database"}, "values": {"anisotropy_constant_MJ_per_m3": 1.55, "anisotropy_energy_meV_per_magnetic_atom": 0.43, "easy_axis": "c", "hard_axis": "a", "direction_is_clear_of_the_k_point_error": true, "anisotropy_field_T": 6.8, "magnetic_hardness_parameter": 2.45, "bound_on_the_energy_product_kJ_per_m3": 64, "spin_magnetisation_T": 0.57, "orbital_moments_μB": {"spins along c": {"Ta": -0.027, "Mn": 0.064, "Ge": -0.001}, "spins along b": {"Ta": -0.035, "Mn": 0.076, "Ge": -0.002}}}, "ground_state": {"method": "r²SCAN", "program": "dft", "energy_above_hull_meV_per_atom": 0, "magnetic_order": "ferromagnetic"}, "notes_on_the_results": {"notes": ["Spin–orbit coupling is added to the collinear state by second variation. In r²SCAN the spin moments within atomic spheres are Ta −0.22, Mn 2.50, Ge −0.04 μB.", "The easiest direction is c. Spins along b cost 0.43 meV per magnetic atom more, and along a, the hardest, 0.53. The barrier between the first two is K = 1.55 MJ/m³, to within about 0.04 from the k-points and how they are summed.", "In meV per magnetic atom, the energy along b less that along c is made of +0.47 from spin–orbit coupling in second variation with smearing, −0.02 from removing the smearing and −0.02 from the dipolar fields between the atoms (without a sample's shape). Half the change in each element's spin–orbit energy is Ta +0.52, Mn −0.10, Ge +0.05. That splits what two elements cause together equally between them, and would add up to the first part if second order were exact.", "Orbital moments are means over a site's atoms, projected on orthogonalised (Löwdin) atomic orbitals, in second variation, and positive where parallel to the atom's spin.", "The dipolar part is summed over the spin density of the run without spin–orbit coupling. It leaves out each atom's field on itself, taking an atom to be all the points that lie nearest to it.", "In its projected form, r²SCAN sees the spin density only along the direction that is being tested, so a tilt of the spins away from that direction has no exchange field. Symmetry lets the spins cant when they lie along some of these directions. The projected form leaves out the energy of that canting, which can exceed the whole anisotropy, and reverse its sign.", "The finest k-mesh has 5,832 points. The directions' energies are summed on it by tetrahedra, which have no smearing but converge more slowly with the k-mesh. The density, the spin and orbital moments and the elements' shares have a Gaussian smearing of 0.1 eV. The PAW data and the cutoff, of 528 eV, are the defaults of the DFT code."]}, "run_times": {"this_property": ["r²SCAN single point (12 atoms, 216 k-points, spin-polarised): 20 s on 8 vCPUs (Intel Xeon).", "NumPy and SciPy, dipolar sum over the spin density: 4 s on 8 vCPUs (Intel Xeon).", "r²SCAN single point with force-theorem magnetic anisotropy, continued from the converged state, 2 runs (12 atoms, 216 k-points, spin-polarised): 2.8 min (1,728-point k-mesh for the non-self-consistent bands) and 5.8 min (5,832-point k-mesh for the non-self-consistent bands) on 8 vCPUs (Intel Xeon).", "Together these used 72 vCPU-minutes."]}}